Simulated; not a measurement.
{"formula": "RbLaSiSe4", "space_group": "P2_1/m", "property": "relaxed structure and formation energy", "method": {"name": "r²SCAN+rVV10", "program": "dft"}, "notes": ["A learned potential took the relaxation's first steps, and DFT finished it. No distortion of lower symmetry was looked for, except any that an order of spins or orbitals brings, so the crystal may be unstable against one.", "The hull is built from a list of measured and predicted phases of these elements, in the same method. Most of those were relaxed by a learned potential and then loosely by DFT, which in a few left the potential's cell as it was.", "A label such as Se1 counts that element's sites, in the structure's order.", "The gap in r²SCAN+rVV10 is typically 20 to 30% too narrow, by our tests."], "values": {"formation_energy_eV_per_atom": -1.511, "energy_above_hull_meV_per_atom": 0, "cohesive_energy_eV_per_atom": 4.47, "band_gap_eV": 2.45, "gap_is_direct": false, "least_direct_gap_eV": 2.59, "density_g_per_cm3": 4.55, "volume_Å3_per_atom": 29.64, "magnetic_order": "none", "dimensions_of_bonding": 3, "is_polar": false, "nearest_neighbours_Å": {"Si–Se": 2.24, "La–Se": 3.02, "Rb–Se": 3.44}, "neighbours": {"Rb": "8 Se at 3.44 to 3.62 Å", "La": "8 Se (6 at 3.02 to 3.09 and 2 at 3.64 Å) and 2 Si at 3.57 and 3.61 Å [1 more Se at 4.06 Å]", "Si": "4 Se (1 at 2.24, 2 at 2.27 and 1 at 2.28 Å) [SiSe₄ tetrahedron, angles 103 to 113°]", "Se1": "1 Si at 2.28 Å, 3 La (1 at 3.04 and 2 at 3.64 Å) and 1 Rb at 3.44 Å", "Se2": "1 Si at 2.24 Å, 1 La at 3.02 Å and 3 Rb (1 at 3.53 and 2 at 3.62 Å)", "Se3": "1 Si at 2.27 Å, 2 La at 3.09 Å and 2 Rb at 3.56 Å"}, "shortest_distances_of_other_pairs_Å": {"Rb–Si": 3.96}, "lowest_mixture_of_other_formulas": [{"formula": "Rb2Si2Se5", "space_group": "C2/c", "share_of_atoms": 0.643, "formation_energy_eV_per_atom": -0.971, "structure_is_from": "the Materials Project"}, {"formula": "La2Se3", "space_group": "Pnma", "share_of_atoms": 0.357, "formation_energy_eV_per_atom": -2.356, "structure_is_by_analogy": true}], "energy_above_that_mixture_meV_per_atom": -45}, "structure": {"cell": {"a": 6.785, "b": 6.943, "c": 9.296, "beta": 108.66}, "sites": [["Rb", "2e", 0.2305, 0.25, 0.4338], ["La", "2e", 0.2667, 0.25, 0.9487], ["Si", "2e", 0.7057, 0.25, 0.8152], ["Se", "2e", 0.8975, 0.25, 0.0659], ["Se", "2e", 0.8996, 0.25, 0.6597], ["Se", "4f", 0.4871, 0.5062, 0.7746]], "relaxed_in": "r²SCAN+rVV10", "before_relaxation": {"source": "a calculated one from the Alexandria database", "space_group": "P2_1/m", "cell": {"a": 6.886, "b": 7.019, "c": 9.563, "beta": 107.85}, "sites": [["Rb", "2e", 0.2352, 0.25, 0.4355], ["La", "2e", 0.2665, 0.25, 0.9492], ["Si", "2e", 0.7108, 0.25, 0.8226], ["Se", "2e", 0.9004, 0.25, 0.0658], ["Se", "2e", 0.9061, 0.25, 0.6698], ["Se", "4f", 0.4926, 0.5053, 0.7829]]}}, "notes_on_the_results": {"notes": ["Through its 8 Se, La shares edges with 4 La and 4 Si, and corners with 2 La. Through its 4 Se, Si shares edges with 4 La. That count leaves out Rb.", "The formation energy is relative to bcc Rb, double hcp La, diamond Si and trigonal Se.", "Another structure of this formula, one built by analogy with a form of KLaSiSe₄, in space group P2_1, lies 2 meV per atom below the crystal, which counts as a tie, and has nearly the same volume.", "No moments survive from a start with parallel spins.", "The band gap is indirect, from Γ to a point near k = (0.46, 0, −0.14). The least direct gap lies at a point near k = (0.42, 0, −0.16). Here k is in the reciprocal axes of the conventional cell."], "on_the_method": {"known_error": "On compounds with a large volume per atom in our tests, it missed measured formation enthalpies by 0.06 eV per atom and volumes by 1.7% on average. Its competing phases and elements may have used any of our builds. Put on one zero, their energies agreed within 0.13 meV per atom in nine of ten, but about one magnetic run in fifty ended in another state."}}, "run_times": {"relaxation_and_ground_state": ["The learned potential PET-MAD, first guess at the structure, which DFT may not use (14 atoms): 8 s on 4 vCPUs (Intel Xeon).", "r²SCAN+rVV10 single point (14 atoms, 24 k-points, spin-polarised): 11 s on 4 vCPUs (AMD EPYC).", "r²SCAN+rVV10 single point (14 atoms, 96 k-points): 32 s on 16 vCPUs (Intel Xeon).", "r²SCAN+rVV10 relaxation (14 atoms, 24 k-points, 6 steps): 13 s on 16 vCPUs (Intel Xeon).", "r²SCAN+rVV10 single point with band energies, 3 runs (14 atoms, 24 k-points): from 7 s (bands at 27 k-points) to 15 s (bands at 85 k-points) on 16 vCPUs (Intel Xeon), summing to 34 s.", "r²SCAN+rVV10 single point with band energies (14 atoms, 24 k-points, bands at 10 k-points): 8 s on 4 vCPUs (AMD EPYC).", "Together these used 23 vCPU-minutes."]}}